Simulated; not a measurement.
{"formula": "Sc6GeP2Te3", "space_group": "C2/m", "property": "Bader charges", "method": {"name": "r²SCAN, with Bader's analysis of the density", "program": "our DFT code", "known_error": "In our tests on over 100 crystals, our DFT code's and VASP's mean charges of an element differed by 0.01 e in the median, and by about 0.3 e at most, in perchlorates, where our DFT code's match a calculation with all the electrons."}, "notes": ["A Bader charge is not an oxidation state: in a salt it's usually smaller, and in an alloy it also counts how the atoms share the space.", "Our own script averages the atoms' charges, and gives any maximum of the density on a bond between two like atoms of a non-metal or metalloid to those atoms.", "Electrons between the atoms, as in an electride, count as an atom's unless the density has a maximum there.", "The values leave out spin–orbit coupling."], "structure": {"cell": {"a": 17.505, "b": 3.94, "c": 8.07, "beta": 105.16}, "sites": [["Sc", "4i", 0.1597, 0, 0.11], ["Sc", "4i", 0.1767, 0, 0.5609], ["Sc", "4i", 0.4906, 0, 0.7674], ["Ge", "2a", 0, 0, 0], ["P", "4i", 0.3327, 0, 0.6644], ["Te", "2c", 0, 0, 0.5], ["Te", "4i", 0.3334, 0, 0.1668]], "relaxed_in": "r²SCAN", "starting_structure": "a calculated one from the Alexandria database"}, "values": {"mean_charges_e": {"Sc": 1.62, "Ge": -1.95, "P": -1.94, "Te": -1.3}, "mean_basin_volumes_Å3": {"Sc": 11.6, "Ge": 31.3, "P": 29.3, "Te": 36.4}}, "ground_state": {"method": "r²SCAN", "program": "our DFT code", "energy_above_hull_meV_per_atom": 30, "magnetic_order": "none"}, "run_times": {"this_property": ["Our DFT code, r²SCAN single point with Bader charges (12 atoms, 405 k-points): 18 s on 16 vCPUs (AMD EPYC)."]}}